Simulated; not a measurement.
{"material": "HfO2 with In on 6.25% of the cation sites and compensating vacancies on 1.56% of the O sites, as a (001) film at -2% biaxial strain", "wanted": "its permittivity, stiffness and piezoelectric constants", "series": ["HfO2 with 2 X on cation sites and 1 anion vacancy, in a cell of 32 formula units, as a (001) film at -2% strain: the element X changes", "Fluorite oxides with 2 In on cation sites and 1 anion vacancy, in a cell of 32 formula units, as a (001) film at -2% strain: the host changes", "HfO2 with 2 In on cation sites and 1 anion vacancy, in a cell of 32 formula units, as a (001) film: the strain changes"], "method": "Plane-wave PAW DFT in our DFT code, at 0 K, in a neutral periodic cell of 32 formula units, Hf30In2O63, with a smooth cutoff centred at 570 eV (510 in HSE06). Structures were searched with the learned potential PET-MAD, and relaxed on the forces of r²SCAN+rVV10. The cations are in one fixed quasi-random arrangement. Vacancies and guest anions are on the lowest sites that a search of each stress-free phase found. The search for the tetragonal phase leans against forms in which Hf and Zr lose their eighth bond, so such a form can lie lower. The film is a bulk cell with no surfaces, whose plane is held at this strain from the same composition's stress-free polar phase (positive is tensile). It can stretch and shear out of that plane. The other phases are clamped to that plane, each in the lowest of the orientations that fit it best. One that wasn't found may last in an orientation that fits less well. Values in r²SCAN, PBEsol and LDA are each relaxed again in that functional, on its own lattice. Gaps are between the last filled and the first empty level on four k-points that include Γ, after a search for lower electronic states, and HSE06's are on the r²SCAN+rVV10 structures. Optical permittivities and Born charges are by perturbation theory, on k-points that our DFT code refines. The ions' harmonic response, the stiffness and the Berry phases are by finite differences on the k-point (¼, ¼, ¼).", "definitions": "Permittivities are relative and at fixed strain, stiffnesses are at fixed field, and piezoelectric constants are the proper ones. All are those of one domain, with no part from moving walls, hopping defects or a change of phase. Axes 1, 2 and 3 are x, y and z, which lie along or near each cell's a, b and c. In the polar phase a is the long axis, and c points along the polarisation as counted from the fluorite structure. The tetragonal phase has a cell like the fluorite's, and its fourfold axis is that of its largest shift, which is usually a. d33f is along the normal of the film, with the plane across it clamped. A mean is a third of the trace. Stiffnesses are the slopes of the stress in the strained state, and C13 is that of σ3. The effective polar frequency is that at which one vibration with all the Born charges' strength would give the ions' part of the permittivity. The shifts are means along axis 3, for a field or a strain along it, and linearity is tested only there. Coordinations are Hoppe's effective ones.", "known_errors": ["Mean errors of r²SCAN+rVV10 against measurements at room temperature, with marks that were set beforehand: monoclinic and polar fluorites' static permittivity, 17% on 4 values (mark 25%); bulk yttria-stabilised zirconia's static permittivity, 21% on 4 values (mark 20%) and 44% on 1 change with doping, which misses; doped tetragonal and cubic films' static permittivity, 41% on 6 values (mark 25%), which misses; yttria-stabilised zirconia's optical permittivity, 9% on 1 value (mark 10%).", "For HfO2 and its alloys alone, the sizes were off by these amounts: static permittivity −31 to +145% (8 values).", "For ZrO2 and its alloys alone, the sizes were off by these amounts: static permittivity −11 to +27% (6 values); optical permittivity +9% (1 value).", "Laboratories differ by up to about half on these permittivities. Stiffnesses, piezoelectric constants, strained films and uncompensated vacancies weren't checked against measurements.", "Against denser k-meshes, in one or two doped cells, the semilocal permittivities, stiffnesses and e33 moved by 0.2% at most, and the shears' e by under 2%, but the one k-point splits tetragonal HfO2's two equal principal values by up to 6%.", "In 16 polar cells VASP, along our DFT code's patterns of shifts, differed on average by 2.9% in the ions' part of ε33, 3.7% in e33 and 0.6% in C33.", "In 3 doped hafnias, the standard deviation between two or three quasi-random arrangements was 0 to 2% in the monoclinic phase's mean static permittivity, 1 to 5% in the polar one's, 18 to 39% in the tetragonal one's and 7 to 43% in e33.", "In 5 doped zirconias, the standard deviation between two or three quasi-random arrangements was 0 to 1% in the monoclinic phase's mean static permittivity, 1 to 10% in the polar one's, 2 to 7% in the tetragonal one's and 3 to 32% in e33."], "doubts": ["Some of these results are doubtful; see the notes after them."], "phases": {"polar orthorhombic (Pca2₁)": {"mean_static_permittivity": {"r²SCAN+rVV10": 19.3, "r²SCAN": 19.8, "PBEsol": 20.6, "LDA": 19.7}, "static_permittivity_normal_to_the_film": {"r²SCAN+rVV10": 20.9, "r²SCAN": 21.3, "PBEsol": 21.8, "LDA": 20.8}, "static_permittivity_11_22_33": {"r²SCAN+rVV10": [17.1, 20.0, 20.9], "r²SCAN": [17.5, 20.5, 21.3], "PBEsol": [18.2, 21.6, 21.8], "LDA": [17.5, 20.8, 20.8]}, "mean_optical_permittivity": {"r²SCAN+rVV10": 4.7, "r²SCAN": 4.68, "PBEsol": 5.11, "LDA": 5.13}, "e33_C_per_m2": {"r²SCAN+rVV10": -0.66, "r²SCAN": -0.51, "PBEsol": -0.61, "LDA": -0.77}, "e31_C_per_m2": {"r²SCAN+rVV10": -0.78, "r²SCAN": -0.89, "PBEsol": -0.78, "LDA": -0.65}, "e32_C_per_m2": {"r²SCAN+rVV10": -1.27, "r²SCAN": -1.23, "PBEsol": -1.23, "LDA": -1.24}, "e15_C_per_m2": {"r²SCAN+rVV10": 0.03, "r²SCAN": 0.01, "PBEsol": 0.04, "LDA": 0.09}, "e24_C_per_m2": {"r²SCAN+rVV10": 0.73, "r²SCAN": 0.73, "PBEsol": 0.77, "LDA": 0.8}, "d33f_pm_per_V": {"r²SCAN+rVV10": -1.5, "r²SCAN": -1.17, "PBEsol": -1.45, "LDA": -1.75}, "C11_C22_C33_GPa": {"r²SCAN+rVV10": [459, 416, 439], "r²SCAN": [447, 417, 438], "PBEsol": [436, 396, 419], "LDA": [466, 414, 438]}, "C23_C13_C12_GPa": {"r²SCAN+rVV10": [157, 147, 204], "r²SCAN": [155, 141, 196], "PBEsol": [152, 144, 196], "LDA": [162, 159, 213]}, "C44_C55_C66_GPa": {"r²SCAN+rVV10": [95, 100, 142], "r²SCAN": [94, 96, 138], "PBEsol": [88, 93, 133], "LDA": [92, 100, 141]}, "gap_eV": {"r²SCAN+rVV10": 3.91, "r²SCAN": 3.99, "PBEsol": 3.47, "LDA": 3.43, "HSE06": 5.05}, "lattice_constants_A": {"r²SCAN+rVV10": [5.127, 4.928, 5.131], "r²SCAN": [5.143, 4.939, 5.144], "PBEsol": [5.126, 4.927, 5.131], "LDA": [5.08, 4.888, 5.089]}, "what_explains_them_in_r²SCAN+rVV10": {"angles_deg": [90.1, 89.9, 90.0], "volume_per_cation_site_A3": 32.41, "density_g_per_cm3": 10.556, "by_element": {"In": {"coordination": 6.1, "bond_A": 2.155, "bader_charge_e": 2.01, "mean_born_charge_e": 3.6, "shift_against_O_pm_per_MV_per_cm": 0.79, "shift_against_O_pm_per_percent_of_strain": -0.9}, "Hf": {"coordination": 6.7, "bond_A": 2.113, "bader_charge_e": 2.72, "mean_born_charge_e": 5.18, "shift_against_O_pm_per_MV_per_cm": 0.64, "shift_against_O_pm_per_percent_of_strain": -0.64}, "O": {"coordination": 3.4, "bond_A": 2.114, "bader_charge_e": -1.36, "mean_born_charge_e": -2.58}}, "mean_stress_in_the_plane_GPa": -10.2, "anions'_mean_polar_shift_A": 0.279, "vacancies'_and_guest_anions'_sites": [{"what": "anion vacancy", "bonded_sites": ["Hf", "Hf", "In"], "nearest_dopant_A": 2.2}], "effective_polar_frequency_per_cm": 326, "ions'_part_of_the_permittivity_33": {"linear": 16.2, "between fields of ±1 MV/cm": 16.2}, "with_the_ions_clamped": {"e33_C_per_m2": 0.62, "C33_GPa": 471}, "ions'_part_of_e33_C_per_m2": {"linear": -1.28, "between strains of ±0.5%": -1.28}}}, "tetragonal (P4₂/nmc)": {"orientation": "It has its fourfold axis in the film's plane.", "mean_static_permittivity": {"r²SCAN+rVV10": 26.3, "r²SCAN": 26.7, "PBEsol": 27.8, "LDA": 26.6}, "static_permittivity_normal_to_the_film": {"r²SCAN+rVV10": 30.1, "r²SCAN": 30.9, "PBEsol": 31.9, "LDA": 30.3}, "static_permittivity's_principal_values": {"r²SCAN+rVV10": [19.6, 29.1, 30.2], "r²SCAN": [19.4, 29.5, 31.1], "PBEsol": [20.8, 30.4, 32.2], "LDA": [20.7, 28.8, 30.3]}, "mean_optical_permittivity": {"r²SCAN+rVV10": 4.72, "r²SCAN": 4.69, "PBEsol": 5.13, "LDA": 5.16}, "gap_eV": {"r²SCAN+rVV10": 4.13, "r²SCAN": 4.16, "PBEsol": 3.58, "LDA": 3.62, "HSE06": 5.23}, "lattice_constants_A": {"r²SCAN+rVV10": [5.127, 4.928, 5.131], "r²SCAN": [5.143, 4.939, 5.147], "PBEsol": [5.126, 4.927, 5.134], "LDA": [5.08, 4.888, 5.088]}, "share_of_Hf_and_Zr_with_eight_bonds_of_those_that_vacancies_allow": {"r²SCAN+rVV10": 0.53, "r²SCAN": 0.53, "PBEsol": 0.53, "LDA": 0.53}, "what_explains_them_in_r²SCAN+rVV10": {"angles_deg": [90.2, 90.4, 90.0], "volume_per_cation_site_A3": 32.41, "density_g_per_cm3": 10.555, "by_element": {"In": {"coordination": 6.2, "bond_A": 2.172, "bader_charge_e": 2.0, "mean_born_charge_e": 3.53, "shift_against_O_pm_per_MV_per_cm": 0.85}, "Hf": {"coordination": 6.8, "bond_A": 2.127, "bader_charge_e": 2.73, "mean_born_charge_e": 5.22, "shift_against_O_pm_per_MV_per_cm": 0.96}, "O": {"coordination": 3.5, "bond_A": 2.129, "bader_charge_e": -1.36, "mean_born_charge_e": -2.6}}, "mean_stress_in_the_plane_GPa": -8.7, "anions'_mean_tetragonal_shift_along_a_b_c_A": [0.24, 0.0, 0.01], "vacancies'_and_guest_anions'_sites": [{"what": "anion vacancy", "bonded_sites": ["Hf", "Hf", "Hf", "In"], "nearest_dopant_A": 2.0}], "effective_polar_frequency_per_cm": 269, "ions'_part_of_the_permittivity_33": {"linear": 25.2, "between fields of ±1 MV/cm": 25.3}}}, "monoclinic (P2₁/c)": {"orientation": "It has its long axis (when stress-free) along the film's normal and its twofold axis in the film's plane.", "mean_static_permittivity": {"r²SCAN+rVV10": 16.3, "r²SCAN": 16.6, "PBEsol": 17.2, "LDA": 16.5}, "static_permittivity_normal_to_the_film": {"r²SCAN+rVV10": 14.3, "r²SCAN": 14.5, "PBEsol": 14.9, "LDA": 14.3}, "static_permittivity's_principal_values": {"r²SCAN+rVV10": [13.8, 17.1, 17.9], "r²SCAN": [14.0, 17.6, 18.2], "PBEsol": [14.5, 18.1, 18.9], "LDA": [14.0, 17.3, 18.2]}, "mean_optical_permittivity": {"r²SCAN+rVV10": 4.57, "r²SCAN": 4.54, "PBEsol": 4.96, "LDA": 4.98}, "gap_eV": {"r²SCAN+rVV10": 3.85, "r²SCAN": 3.93, "PBEsol": 3.38, "LDA": 3.35, "HSE06": 4.97}, "lattice_constants_A": {"r²SCAN+rVV10": [5.127, 4.928, 5.346], "r²SCAN": [5.143, 4.939, 5.376], "PBEsol": [5.126, 4.927, 5.359], "LDA": [5.08, 4.888, 5.31]}, "what_explains_them_in_r²SCAN+rVV10": {"angles_deg": [98.0, 90.0, 90.0], "volume_per_cation_site_A3": 33.44, "density_g_per_cm3": 10.23, "by_element": {"In": {"coordination": 5.9, "bond_A": 2.146, "bader_charge_e": 2.0, "mean_born_charge_e": 3.5, "shift_against_O_pm_per_MV_per_cm": 0.48}, "Hf": {"coordination": 6.6, "bond_A": 2.106, "bader_charge_e": 2.71, "mean_born_charge_e": 5.12, "shift_against_O_pm_per_MV_per_cm": 0.39}, "O": {"coordination": 3.4, "bond_A": 2.108, "bader_charge_e": -1.36, "mean_born_charge_e": -2.55}}, "mean_stress_in_the_plane_GPa": -9.5, "vacancies'_and_guest_anions'_sites": [{"what": "anion vacancy", "bonded_sites": ["Hf", "Hf", "In"], "nearest_dopant_A": 2.0}], "effective_polar_frequency_per_cm": 361, "ions'_part_of_the_permittivity_33": {"linear": 9.8, "between fields of ±1 MV/cm": 9.9}}}}, "changes": {"from": "HfO2 with In on 6.25% of the cation sites and compensating vacancies on 1.56% of the O sites, as a (001) film at 0% biaxial strain", "the polar phase's static permittivity normal to the film": {"r²SCAN+rVV10": -0.6, "r²SCAN": -0.9, "PBEsol": -0.8, "LDA": -0.5, "methods_agree_on_the_sign": "yes"}, "the polar phase's e33, in C/m²": {"r²SCAN+rVV10": 0.53, "r²SCAN": 0.58, "PBEsol": 0.53, "LDA": 0.49, "methods_agree_on_the_sign": "yes"}, "the polar phase's d33 with its plane clamped, in pm/V": {"r²SCAN+rVV10": 1.42, "r²SCAN": 1.51, "PBEsol": 1.51, "LDA": 1.38, "methods_agree_on_the_sign": "yes"}, "the tetragonal phase's static permittivity normal to the film, with its fourfold axis in the film's plane": {"r²SCAN+rVV10": -4.8, "r²SCAN": -4.7, "PBEsol": -4.1, "LDA": -4.2, "methods_agree_on_the_sign": "yes", "note": "In at least one method the other case's tetragonal cell is far from its pure phase."}, "the monoclinic phase's static permittivity normal to the film, with its long axis (when stress-free) along the film's normal and its twofold axis in the film's plane": {"r²SCAN+rVV10": -0.2, "r²SCAN": -0.3, "PBEsol": -0.3, "LDA": -0.2, "methods_agree_on_the_sign": "too close to tell"}}, "r²SCAN+rVV10_structure_of_the_polar_phase": {"cell_A": [[10.255, 0.0, 0.0], [0.0, 9.855, 0.0], [0.022, -0.023, 10.261]], "fractional_positions": {"In": "0.9891 0.9888 0.0114; 0.7647 0.4972 0.7439", "Hf": "0.9832 0.9898 0.5016; 0.0150 0.7603 0.7519; 0.0171 0.7591 0.2505; 0.9818 0.4894 0.0007; 0.9834 0.4942 0.4945; 0.0248 0.2787 0.7420; 0.0163 0.2583 0.2513; 0.7498 0.9822 0.7419; 0.7671 0.9890 0.2489; 0.7340 0.7603 0.9973; 0.7310 0.7572 0.4951; 0.7667 0.4900 0.2502; 0.7372 0.2591 0.0020; 0.7352 0.2605 0.5019; 0.4819 0.9912 0.0020; 0.4800 0.9904 0.4986; 0.5133 0.7568 0.7499; 0.5164 0.7588 0.2477; 0.4860 0.4867 0.0024; 0.4844 0.4886 0.5003; 0.5203 0.2597 0.7522; 0.5183 0.2583 0.2510; 0.2645 0.9891 0.7532; 0.2661 0.9893 0.2516; 0.2337 0.7573 0.0007; 0.2321 0.7589 0.5020; 0.2723 0.4929 0.7517; 0.2675 0.4901 0.2504; 0.2314 0.2595 0.0023; 0.2351 0.2584 0.4988", "O": "0.8702 0.8822 0.8692; 0.8762 0.8504 0.6241; 0.8699 0.8533 0.3761; 0.8768 0.8437 0.1279; 0.9359 0.5899 0.8238; 0.8134 0.5865 0.5483; 0.9379 0.5845 0.3112; 0.8121 0.5850 0.0631; 0.8861 0.3290 0.8790; 0.8833 0.3575 0.6213; 0.8689 0.3517 0.3745; 0.8806 0.3549 0.1274; 0.8240 0.0945 0.5863; 0.9337 0.0883 0.3246; 0.8158 0.0904 0.0750; 0.6119 0.8984 0.8735; 0.6244 0.8941 0.6209; 0.6174 0.8968 0.3732; 0.6303 0.8977 0.1228; 0.6889 0.6771 0.8130; 0.5633 0.6609 0.5674; 0.6860 0.6641 0.3127; 0.5666 0.6624 0.0647; 0.6216 0.3929 0.8783; 0.6289 0.3936 0.6236; 0.6205 0.3962 0.3758; 0.6307 0.3964 0.1275; 0.6939 0.1573 0.8211; 0.5701 0.1556 0.5735; 0.6843 0.1592 0.3234; 0.5660 0.1617 0.0696; 0.3676 0.8524 0.8751; 0.3774 0.8532 0.6257; 0.3681 0.8511 0.3751; 0.3821 0.8526 0.1247; 0.4398 0.5845 0.8198; 0.3158 0.5871 0.5683; 0.4370 0.5862 0.3164; 0.3170 0.5864 0.0683; 0.3704 0.3499 0.8755; 0.3821 0.3504 0.6265; 0.3703 0.3522 0.3754; 0.3807 0.3503 0.1262; 0.4297 0.0911 0.8198; 0.3145 0.0883 0.5707; 0.4343 0.0880 0.3198; 0.3136 0.0872 0.0689; 0.1184 0.8949 0.8770; 0.1277 0.8992 0.6275; 0.1193 0.8966 0.3783; 0.1368 0.8888 0.1318; 0.1876 0.6651 0.8137; 0.0631 0.6638 0.5698; 0.1848 0.6597 0.3220; 0.0659 0.6598 0.0676; 0.1269 0.4035 0.8736; 0.1332 0.4019 0.6247; 0.1205 0.3954 0.3751; 0.1314 0.3981 0.1254; 0.1606 0.1526 0.8242; 0.0669 0.1631 0.5711; 0.1849 0.1601 0.3220; 0.0684 0.1654 0.0765"}}, "notes_on_the_results": {"doubts": ["In every method the tetragonal cell has distorted with the cell's own period, and only 53% of the Hf and Zr that could have eight bonds keep them. That can halve its permittivity."]}, "run_times": ["one phase's search with PET-MAD, and its r²SCAN+rVV10 relaxations in our DFT code, 3 runs (95 atoms): 784 to 1,295 s each on 4 vCPUs (AMD EPYC).", "one phase's search with PET-MAD, and its r²SCAN+rVV10 relaxations in our DFT code, 3 runs (95 atoms): 725 to 2,362 s each on 8 vCPUs (AMD EPYC).", "one phase's r²SCAN+rVV10 relaxations in our DFT code as a clamped film, with starts and steps from PET-MAD, 3 runs (95 atoms): 202 to 525 s each on 8 vCPUs (Intel Xeon).", "r²SCAN+rVV10 relaxations and responses to fields and strains, for 3 phases, in our DFT code (95 atoms): 4,732 s on 16 vCPUs (Intel Xeon 6975P-C).", "the phases relaxed again in r²SCAN, in our DFT code, with steps from PET-MAD (95 atoms): 385 s on 8 vCPUs (Intel Xeon).", "r²SCAN relaxations and responses to fields and strains, for 3 phases, in our DFT code (95 atoms): 1,717 s on 16 vCPUs (AMD EPYC).", "the phases relaxed again in PBEsol, in our DFT code, with steps from PET-MAD (95 atoms): 272 s on 8 vCPUs (Intel Xeon).", "PBEsol relaxations and responses to fields and strains, for 3 phases, in our DFT code (95 atoms): 1,913 s on 16 vCPUs (Intel Xeon).", "the phases relaxed again in LDA, in our DFT code, with steps from PET-MAD (95 atoms): 226 s on 8 vCPUs (Intel Xeon).", "LDA relaxations and responses to fields and strains, for 3 phases, in our DFT code (95 atoms): 1,348 s on 16 vCPUs (AMD EPYC).", "HSE06 single points in our DFT code, with a search for lower electronic states (95 atoms): 31 s on one H100."]}